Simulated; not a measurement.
{"formula": "SbO2", "space_group": "Pna2_1", "property": "relaxed structure and ground state", "method": {"name": "r²SCAN+rVV10", "program": "dft", "spin_orbit_shift_from": {"band gap": "r²SCAN+rVV10+SOC", "formation energy": "r²SCAN+rVV10+SOC"}, "in_general": "The crystal is relaxed with density functional theory in a plane-wave PAW code, using r²SCAN+rVV10, with spin. That is r²SCAN, a meta-GGA functional, with the nonlocal rVV10 term for dispersion forces. DFT starts from a learned potential's guess (PET-MAD or PET-OMat) where that lies near the starting structure, and from the starting structure too where the guess goes far. A few collinear magnetic orders are tried wherever a moment survives, and the relaxation keeps the starting symmetry unless such an order lowers it. All this is at 0 K, for perfectly ordered crystals, without zero-point energy, spin–orbit coupling or a Hubbard U.", "caveats": ["This is the usual orthorhombic Sb₂O₄. An early report has it as cubic."]}, "values": {"volume_Å3_per_atom": 12.85, "density_g_per_cm3": 6.62, "formation_energy_eV_per_atom": -1.566, "cohesive_energy_eV_per_atom": 4.4, "band_gap_eV": 2.66, "least_direct_gap_eV": 2.69, "formation_energy_with_spin_orbit_eV_per_atom": -1.553, "band_gap_with_spin_orbit_eV": 2.66, "magnetic_order": "none"}, "structure": {"cell": {"a": 5.431, "b": 4.813, "c": 11.801}, "sites": [["Sb", "4a", 0.0253, 0.0341, 0], ["Sb", "4a", 0.1281, 0.5013, 0.2482], ["O", "4a", 0.0753, 0.8061, 0.8051], ["O", "4a", 0.147, 0.6658, 0.4064], ["O", "4a", 0.1605, 0.3035, 0.6918], ["O", "4a", 0.1822, 0.3408, 0.0938]], "relaxed_in": "r²SCAN+rVV10", "starting_structure": "a measured one from the Crystallography Open Database", "before_relaxation": {"space_group": "Pna2_1", "cell": {"a": 5.434, "b": 4.809, "c": 11.779}, "sites": [["Sb", "4a", 0.0225, 0.0358, 0], ["Sb", "4a", 0.1273, 0.5008, 0.2483], ["O", "4a", 0.0822, 0.7979, 0.8052], ["O", "4a", 0.1482, 0.668, 0.4076], ["O", "4a", 0.1512, 0.2946, 0.6912], ["O", "4a", 0.1825, 0.3428, 0.0952]]}}, "measured": ["Measured at an unlisted temperature: a = 5.434 Å, b = 4.809 Å and c = 11.779 Å (Amador et al., Inorganic Chemistry, 1988; COD 9012516). The relaxed volume is 0.2% larger. In the measured cell, the relaxed fractional coordinates put every atom within 0.07 Å of its measured place."], "notes_on_the_results": {"notes": ["Relaxed SbO₂: space group Pna2_1, 24 atoms in the primitive cell, 12.85 Å³ per atom, 6.62 g/cm³", "Neighbours: Sb1 has 5 O (4 at 2.03 to 2.25 and 1 at 2.56 Å) [2 more O at 2.96 to 3.04 Å]. Sb2 has 6 O at 1.94 to 2.03 Å [SbO₆ octahedron, angles 80 to 100°]. O1 has 3 Sb (1 at 1.96, 1 at 1.98 and 1 at 2.56 Å, the nearest two 134° apart). O2 has 3 Sb (1 at 2.03, 1 at 2.04 and 1 at 2.19 Å). O3 has 2 Sb at 1.94 and 1.97 Å (135° apart). O4 has 3 Sb (1 at 2.00, 1 at 2.03 and 1 at 2.25 Å). The shortest Sb–Sb distance is 3.42 Å.", "Formation energy: −1.566 eV per atom, from rhombohedral Sb (space group R-3m) and O₂ molecules.", "Magnetism: no moments survive from a start with parallel spins.", "Band gap (r²SCAN+rVV10): 2.66 eV, indirect, from Γ to a point near k = (0, 0, 0.33). At their nearest, the two edges' k-points lie 0.18 Å⁻¹ apart. The least direct gap is 2.69 eV, at a point near k = (0, 0, 0.22). Here k is in the reciprocal axes of the conventional cell.", "Band gap in r²SCAN+rVV10, with spin–orbit coupling: 2.66 eV, against 2.66 eV without it. With it the least direct gap is 2.68 eV.", "In r²SCAN+rVV10 the coupling raises the formation energy by 0.013 eV per atom, to −1.553."]}, "run_times": {"this_calculation": ["r²SCAN+rVV10 single point, 2 runs (24 atoms): 8 s (24 k-points) and 41 s (32 k-points, spin-polarised) on 4 vCPUs (AMD EPYC).", "r²SCAN+rVV10 single point (24 atoms, 144 k-points): 17 s on 16 vCPUs (AMD EPYC).", "r²SCAN+rVV10 relaxation (24 atoms, 32 k-points, 7 steps): 11 s on 16 vCPUs (AMD EPYC).", "r²SCAN+rVV10 single point with band energies, 2 runs (24 atoms, 32 k-points): 6 s (bands at 13 k-points) and 37 s (bands at 71 k-points) on 16 vCPUs.", "r²SCAN+rVV10 single point with band energies (24 atoms, 32 k-points, bands at 8 k-points): 11 s on 4 vCPUs (AMD EPYC).", "r²SCAN+rVV10+SOC single point with band energies (24 atoms, 24 k-points, bands at 16 k-points): 18 s on 16 vCPUs (AMD EPYC).", "Together these used 28 vCPU-minutes."]}}